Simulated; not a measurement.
{"formula": "Li2CuNbS4", "space_group": "Pmn2_1", "property": "spin–orbit splittings at the band edges", "method": {"name": "r²SCAN with spin–orbit coupling", "program": "dft", "known_error": "In our tests on 11 semiconductors with no atom heavier than tellurium, r²SCAN's split-off energies were typically 5% under the measured ones (in Carrier and Wei, arXiv:cond-mat/0403409), while its gaps are usually too narrow, and its spin splittings have had only one test against measurement (Sakano et al., arXiv:1205.3005)."}, "notes": ["The bands, and so the gap, were made self-consistent with spin–orbit coupling, with no atom moved.", "Coordinates of k are in the reciprocal axes of the conventional cell.", "The remaining notes are on the crystal's structure and ground state.", "r²SCAN puts Cu's and Ag's filled d levels too high, so such a compound's gap is typically 0.6 to 1.1 eV too narrow, and can close."], "structure": {"cell": {"a": 7.624, "b": 6.822, "c": 6.341}, "sites": [["Li", "4b", 0.25, 0.1687, 0], ["Cu", "2a", 0, 0.3407, 0.4971], ["Nb", "2a", 0, 0.665, 0.002], ["S", "2a", 0, 0.3533, 0.1357], ["S", "2a", 0, 0.6514, 0.6424], ["S", "4b", 0.2486, 0.1768, 0.6107]], "relaxed_in": "r²SCAN", "starting_structure": "a calculated one from the Alexandria database"}, "values": {"r²SCAN_gap_without_the_coupling_eV": 1.65, "r²SCAN_gap_with_the_coupling_eV": 1.62, "valence_top_at": "near k = (0.21, 0.5, 0)", "conduction_bottom_at": "near k = (0.04, 0, 0.48)", "valence_spin_splitting_meV": 50, "conduction_spin_splitting_meV": 2}, "ground_state": {"method": "r²SCAN", "program": "dft", "energy_above_hull_meV_per_atom": 35, "magnetic_order": "none"}, "notes_on_the_results": {"notes": ["Without the coupling, neither edge is a threefold level that lies clear of the other bands, so no split-off energy is given.", "Spins at the valence edge: the band's two branches lie 50 meV apart. The edge lies 0.172 Å⁻¹ from the zone-boundary point k = (0, 0.5, 0), where time reversal makes them meet, and 36 meV higher than the band there. The mean of the two branches is higher at the edge too, and without the coupling the edge already lies 0.14 Å⁻¹ from that point. So it has been moved by something besides the splitting, and no linear coefficient describes it. Close to that point the band's branches part by 2αk, with α of 0.22 eV Å along [1 0 0] and next to nothing across it, which doesn't count as the edge's.", "Spins at the conduction edge: the band's two branches lie 1.7 meV apart. The edge lies 0.040 Å⁻¹ from the zone-boundary point k = (0, 0, 0.5), where time reversal makes them meet, and 1.5 meV lower than the band there. At that point the level is fourfold, or nearly, so no one linear coefficient describes it."]}, "run_times": {"this_property": ["r²SCAN+SOC single point with band energies (16 atoms, 36 k-points, with a search for the band edges over many further k-points): 2.0 min on 16 vCPUs (Intel Xeon)."]}}